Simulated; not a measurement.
{"formula": "La3Ir4Si4", "space_group": "Immm", "property": "Bader charges", "method": {"name": "r²SCAN, with Bader's analysis of the density", "program": "our DFT code", "known_error": "In our tests on over 100 crystals, our DFT code's and VASP's mean charges of an element differed by 0.01 e in the median, and by about 0.3 e at most, in perchlorates, where our DFT code's match a calculation with all the electrons."}, "notes": ["Sites are numbered by element in the order of the structure's list, and are given only where an element's atoms differ by 0.05 e or more.", "A Bader charge is not an oxidation state: in a salt it's usually smaller, and in an alloy it also counts how the atoms share the space.", "Our own script averages the atoms' charges, and gives any maximum of the density on a bond between two like atoms of a non-metal or metalloid to those atoms.", "Electrons between the atoms, as in an electride, count as an atom's unless the density has a maximum there.", "The values leave out spin–orbit coupling."], "values": {"mean_charges_e": {"La": 1.59, "Ir": -1.54, "Si": 0.35}, "charges_of_unlike_sites_e": {"La1": 1.55, "La2": 1.61, "Ir1": -1.41, "Ir2": -1.67, "Si1": -0.24, "Si2": 0.93}, "mean_basin_volumes_Å3": {"La": 20.2, "Ir": 23.9, "Si": 14.8}}, "structure": {"cell": {"a": 4.14, "b": 4.207, "c": 24.754}, "sites": [["La", "2a", 0, 0, 0], ["La", "4j", 0.5, 0, 0.1442], ["Ir", "4i", 0, 0, 0.2494], ["Ir", "4j", 0.5, 0, 0.3995], ["Si", "4i", 0, 0, 0.4512], ["Si", "4j", 0.5, 0, 0.3006]], "relaxed_in": "r²SCAN", "starting_structure": "a calculated one, made by putting other elements into a structure from the Materials Project or the Crystallography Open Database and relaxing it with the learned potential PET-OMat"}, "ground_state": {"method": "r²SCAN", "program": "our DFT code", "energy_above_hull_meV_per_atom": 31, "magnetic_order": "none"}, "run_times": {"this_property": ["Our DFT code, r²SCAN single point with Bader charges (11 atoms, 400 k-points): 56 s on 4 vCPUs (AMD EPYC)."]}}